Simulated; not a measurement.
{"formula": "Ag6Au3Sn", "space_group": "P2_1/m", "property": "Mössbauer parameters", "of": {"nucleus": "119Sn"}, "method": {"name": "r²SCAN", "program": "dft", "known_error": "In our tests its isomer shifts missed 27 measured ones by 0.12 mm/s on average, and its splittings were typically a quarter off, and too large for tin(II)."}, "notes": ["The parameters are for atoms at rest. Velocities are for the γ ray of 23.87 keV.", "The isomer shift is against CaSnO₃ or SnO₂, from the density at the nucleus by a straight line that is fitted to the measured shifts of 27 sites. How well it ranks similar crystals hasn't been tested.", "Spin–orbit coupling is left out, which can move the gradients at and beside Au and Sn. In our tests it moved some heavy elements' by next to nothing, and Bi's in Bi₂Se₃ by over half."], "caution": "Some of these results are doubtful; see the notes after them.", "values": {"sites": {"Sn": {"isomer_shift_mm_per_s": 2.28, "quadrupole_splitting_mm_per_s": null}}}, "structure": {"cell": {"a": 9.282, "b": 4.172, "c": 9.305, "beta": 90.11}, "sites": [["Ag", "2e", 0.0029, 0.25, 0.259], ["Ag", "2e", 0.2013, 0.25, 0.6417], ["Ag", "2e", 0.404, 0.25, 0.0505], ["Ag", "2e", 0.5989, 0.25, 0.4524], ["Ag", "2e", 0.6924, 0.25, 0.1584], ["Ag", "2e", 0.7946, 0.25, 0.8464], ["Au", "2e", 0.3037, 0.25, 0.3501], ["Au", "2e", 0.5001, 0.25, 0.7483], ["Au", "2e", 0.8973, 0.25, 0.5494], ["Sn", "2e", 0.1115, 0.25, 0.9413]], "relaxed_in": "r²SCAN", "starting_structure": "a calculated one from the Alexandria database"}, "ground_state": {"method": "r²SCAN", "program": "dft", "energy_above_hull_meV_per_atom": 50, "magnetic_order": "none"}, "notes_on_the_results": {"notes": ["At Sn the quadrupole splitting comes out as 0.19 mm/s in size. That isn't given as a value, since a coarser mesh of k-points changes it by 0.08 mm/s."]}, "run_times": {"this_property": ["r²SCAN single point with electric field gradients, 2 runs (20 atoms): 33 s (500 k-points) and 38 s (252 k-points) on 16 vCPUs."]}}